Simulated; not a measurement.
{"formula": "SrPdGeO5", "space_group": "C2/c", "property": "Bader charges", "method": {"name": "r²SCAN, with Bader's analysis of the density", "program": "our DFT code", "known_error": "In our tests on over 100 crystals, our DFT code's and VASP's mean charges of an element differed by 0.01 e in the median, and by about 0.3 e at most, in perchlorates, where our DFT code's match a calculation with all the electrons."}, "notes": ["Sites are numbered by element in the order of the structure's list, and are given only where an element's atoms differ by 0.05 e or more.", "A Bader charge is not an oxidation state: in a salt it's usually smaller, and in an alloy it also counts how the atoms share the space.", "Our own script averages the atoms' charges, and gives any maximum of the density on a bond between two like atoms of a non-metal or metalloid to those atoms."], "caution": "The crystal's structure or ground state is in some doubt; see the notes after the results.", "structure": {"cell": {"a": 6.778, "b": 9.181, "c": 7.251, "beta": 115.08}, "sites": [["Sr", "4e", 0, 0.3393, 0.25], ["Pd", "4a", 0, 0, 0], ["Ge", "4e", 0, 0.6945, 0.25], ["O", "4e", 0, 0.0812, 0.25], ["O", "8f", 0.1043, 0.2027, 0.6073], ["O", "8f", 0.1908, 0.4269, 0.9285]], "relaxed_in": "r²SCAN", "starting_structure": "a calculated one from the Alexandria database"}, "values": {"mean_charges_e": {"Sr": 1.66, "Pd": 1.56, "Ge": 2.42, "O": -1.13}, "charges_of_unlike_sites_e": {"O1": -0.95, "O2": -1.17, "O3": -1.17}, "mean_basin_volumes_Å3": {"Sr": 16.0, "Pd": 11.1, "Ge": 8.0, "O": 13.4}}, "ground_state": {"method": "r²SCAN", "program": "our DFT code", "energy_above_hull_meV_per_atom": 32, "magnetic_order": "none"}, "notes_on_the_results": {"notes": ["The remaining notes are on the crystal's structure and ground state.", "In r²SCAN, a gap as narrow as this crystal's is often half the real one, or less."]}, "run_times": {"this_property": ["Our DFT code, r²SCAN single point with Bader charges (16 atoms, 192 k-points): 10 s on 16 vCPUs (AMD EPYC)."]}}